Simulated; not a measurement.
{"material": "amorphous SiO₂/largely crystalline HfO₂ with an oxide layer of 50% Ce and 50% Dy", "family": "dipole layers between amorphous silica and largely crystalline hafnia", "design": {"dopant": "Ce", "codopant": "Dy", "share": 50}, "added_cations_1e14_per_cm2": {"Ce": 3.63, "Dy": 3.63}, "method": "Learned potentials made this structure. NEP89 quenched the two films, and PET-MAD relaxed them, and then, with every mass set to 25 u, melted the middle of the stack at 5000 K, held it at 3200 K for 4.5 ps, cooled it to 1400 K in 9 ps and then to 100 K, and relaxed it. r²SCAN in our DFT code at 500 eV (PAW, Γ point, dipole correction) then relaxed it for up to 12 steps, towards 0.12 eV/Å. Atoms tagged 0 stayed where the potentials put them, and those tagged 2 moved as one body. The undoped stacks' and crystalline oxides' values were calculated beforehand in our DFT code, with the same PAW files. A threshold shift is the vacuum step of a blank, which is the same stack with a layer of HfO₂, less this stack's. The learned potential is poor for open 4f shells, so it melted Y in place of Dy, and only the DFT relaxation tells the two apart. There Dy is trivalent, with its 4f electrons held in the core, so their levels are left out of the gap.", "check_against_measurements": "This method missed its check: for six elements, differences between mean shifts were 0.32 V off, where 0.25 was allowed and predicting no change gives 0.44. That supports a large change's direction, and not its size. The other quantities are unchecked. No measured shift was compared for Ce. Measured with Dy alone, in other stacks: about −0.25 V from a 1 nm cap, of which an unknown share reached the interface (Van Elshocht et al., Journal of Vacuum Science and Technology B 27, 209, 2009).", "limits": "There is no silicon channel, gate metal or fixed charge, and the layer was put at the interface by hand. The potentials have no explicit long-range electrostatics. PET-MAD's energies favour large dipoles more than r²SCAN's do, so it probably exaggerates differences between layers. The slab's free faces can set its gap. The melt's height is fixed by an assumed volume for each oxide, which the added thickness mostly repeats.", "note": "This is one small glass. Its step scatters from glass to glass by 0.6 to 1.2 V, depending on the layer, so only the mean of many is a prediction. A state's shares are as our DFT code divides it among the atoms, and another division would give other shares.", "caution": "Some of these results are doubtful; see the notes after them.", "zero_of_the_shifts": "The blank only adds HfO₂ to HfO₂, which should shift nothing, yet its vacuum step lies 0.26 ± 0.05 V from that of the stack with no layer, for an unknown cause. So the zero of these shifts is unsure by about that much, and those from the blank were mostly more negative than the measured ones.", "threshold_shift_of_all_cells_V": {"mean": -0.493, "standard_error": 0.064, "cells": 121, "mean_from_the_stack_with_no_layer": -0.224}, "r2SCAN": {"vacuum_step_hafnia_less_silica_eV": -1.024, "slab_gap_eV": 1.374, "highest_filled_state_shares": {"O": 0.95, "Si": 0.0, "Hf": 0.04, "Ce": 0.01, "Dy": 0.0}, "lowest_empty_state_shares": {"O": 0.03, "Si": 0.0, "Hf": 0.0, "Ce": 0.96, "Dy": 0.0}, "threshold_shift_V": -0.805, "largest_force_left_eV_per_angstrom": 0.109, "dopants": {"Ce": {"effective_coordination_number": 5.08, "oxygen_bond_angstrom": 2.261, "share_of_its_oxygens_on_Si": 0.27, "share_of_its_oxygens_on_Hf": 0.64}, "Dy": {"effective_coordination_number": 5.63, "oxygen_bond_angstrom": 2.27, "share_of_its_oxygens_on_Si": 0.47, "share_of_its_oxygens_on_Hf": 0.58}}, "Si_O_Si_bridges": 41, "oxygens_on_one_Si": 14, "O_O_bonds": 0}, "structure_from_the_learned_potentials": {"cell_angstrom": [10.5, 10.5, 29.0], "elements": "O O Si O O Si O O O O Si Si O Si O O Si Si Si O Si O O O Si Si O O O O Si Si O O O O Si O O O O O Si O Si Si O Si O O O O Si O O O O O O O O Si O Si Si Si O O Si O O O O O Hf O O O O O O Hf Hf Hf Hf O Hf Hf O O O O O O O Hf O Hf O O O O O O Hf O Hf Hf O O Hf O Hf O O O O O Hf Hf Hf O O Hf O O O Hf O O O Hf Hf O O Hf O O O O Hf Hf O O Ce Ce O O O O Ce Ce O Dy O O O O Dy O O O Dy O Dy O", "tags": "1001110011011110011100101001010001101000000101000011000101100111111101012112212121111221111122222121122112221122212211111111222211122122121122221111111111111111111111", "positions_angstrom": [[7.783, 8.143, 16.218], [4.109, 6.675, 7.278], [1.584, 4.051, 7.801], [8.694, 7.871, 11.678], [3.768, 8.73, 12.322], [2.156, 5.332, 14.2], [2.352, 7.379, 5.525], [8.678, 5.124, 7.418], [2.613, 1.961, 9.59], [8.968, 3.529, 9.567], [1.629, 8.667, 6.246], [8.331, 7.907, 14.692], [7.451, 10.37, 12.267], [1.383, 8.499, 9.447], [7.759, 0.539, 14.832], [1.655, 8.47, 7.872], [7.398, 9.168, 8.334], [0.16, 9.592, 13.243], [8.394, 9.447, 11.355], [0.599, 2.992, 11.155], [3.836, 0.393, 6.103], [2.869, 3.189, 7.333], [1.23, 8.472, 12.864], [0.127, 3.354, 7.637], [2.482, 7.768, 12.126], [7.943, 5.652, 6.054], [7.91, 9.407, 5.234], [10.386, 7.845, 9.738], [6.96, 10.434, 7.414], [2.256, 7.628, 10.521], [5.672, 6.67, 7.698], [6.789, 10.482, 5.793], [5.194, 10.15, 5.553], [1.884, 10.062, 9.564], [4.878, 0.433, 13.02], [5.534, 3.272, 6.46], [9.332, 6.874, 10.549], [0.074, 8.82, 5.758], [6.182, 8.06, 8.394], [6.534, 6.389, 6.367], [7.602, 4.289, 5.182], [2.514, 9.981, 5.851], [3.943, 3.288, 6.104], [4.308, 0.033, 10.338], [9.007, 8.393, 5.96], [3.846, 10.348, 11.923], [3.984, 0.674, 7.709], [2.973, 6.073, 6.272], [8.116, 2.613, 7.085], [3.692, 1.853, 5.349], [2.465, 0.6, 12.151], [1.833, 4.381, 9.384], [9.042, 3.619, 7.933], [3.614, 4.779, 5.45], [7.008, 1.477, 5.149], [3.097, 3.497, 11.695], [8.846, 6.849, 5.407], [9.992, 5.494, 11.133], [6.531, 4.337, 11.044], [8.65, 8.45, 7.558], [5.913, 5.393, 8.666], [3.208, 0.514, 9.222], [9.863, 10.102, 11.836], [9.697, 3.865, 11.0], [2.097, 3.198, 10.468], [6.548, 5.679, 10.144], [4.987, 8.373, 18.244], [3.247, 0.838, 18.459], [7.038, 2.917, 5.919], [7.925, 9.604, 9.804], [1.665, 5.462, 7.023], [4.286, 2.951, 20.155], [0.535, 6.205, 23.845], [7.292, 4.265, 16.302], [6.185, 4.333, 19.859], [8.175, 7.946, 21.836], [5.454, 0.95, 22.031], [2.825, 3.873, 17.161], [8.219, 2.694, 23.79], [8.047, 7.896, 18.734], [0.529, 2.705, 23.85], [6.795, 9.156, 17.739], [9.943, 8.027, 19.39], [3.117, 4.517, 19.044], [1.734, 7.56, 16.966], [0.528, 9.707, 23.851], [6.927, 4.445, 23.418], [3.64, 7.926, 19.595], [6.663, 10.335, 19.498], [0.673, 1.123, 17.937], [8.885, 2.607, 18.007], [6.774, 2.431, 19.819], [8.175, 4.443, 21.832], [8.219, 9.691, 23.796], [5.454, 4.45, 22.028], [1.677, 7.956, 23.422], [0.204, 0.953, 22.034], [3.801, 0.302, 16.566], [2.925, 7.962, 21.835], [5.108, 4.518, 18.216], [8.85, 6.372, 14.826], [8.175, 0.942, 21.838], [5.454, 7.954, 22.03], [9.651, 2.468, 20.311], [7.714, 2.011, 16.357], [0.202, 7.955, 22.035], [4.339, 2.701, 22.317], [6.925, 7.946, 23.42], [1.624, 8.705, 19.202], [1.024, 4.179, 14.129], [1.675, 0.955, 23.425], [8.224, 6.19, 23.791], [9.59, 2.7, 22.319], [5.468, 9.812, 15.922], [5.778, 2.699, 23.845], [2.97, 9.707, 23.795], [10.331, 7.568, 17.483], [2.564, 9.243, 16.474], [9.769, 4.246, 19.374], [6.278, 10.008, 14.067], [8.351, 1.093, 19.419], [2.669, 6.456, 18.37], [9.587, 8.857, 14.237], [5.083, 1.104, 19.464], [2.926, 4.453, 21.832], [2.976, 6.205, 23.786], [2.973, 2.708, 23.793], [9.592, 6.199, 22.318], [9.714, 9.966, 20.082], [10.007, 6.181, 20.16], [4.424, 6.062, 20.214], [9.588, 9.702, 22.322], [6.924, 0.945, 23.422], [7.834, 5.019, 19.07], [5.782, 6.199, 23.842], [4.342, 6.202, 22.313], [5.441, 1.525, 17.502], [0.204, 4.45, 22.034], [10.193, 4.786, 17.447], [4.091, 9.823, 20.274], [1.68, 4.453, 23.42], [4.338, 9.703, 22.32], [5.777, 9.698, 23.848], [2.925, 0.959, 21.838], [4.85, 4.988, 12.329], [1.498, 0.504, 19.681], [7.012, 8.182, 13.805], [5.492, 6.572, 11.01], [8.857, 3.359, 12.293], [8.057, 0.3, 17.505], [0.795, 2.986, 16.853], [4.974, 3.758, 16.024], [1.289, 3.648, 19.209], [2.207, 2.219, 13.489], [9.19, 2.672, 15.132], [2.961, 1.707, 15.482], [1.93, 6.402, 15.382], [6.058, 2.39, 15.063], [8.392, 6.123, 17.152], [7.996, 6.363, 9.795], [2.621, 6.284, 12.832], [6.069, 4.984, 13.928], [8.981, 1.365, 13.261], [0.46, 0.556, 13.881], [8.151, 4.478, 14.183], [3.521, 4.416, 14.31]]}, "structure_after_r2SCAN": {"cell_angstrom": [10.5, 10.5, 29.0], "elements": "O O Si O O Si O O O O Si Si O Si O O Si Si Si O Si O O O Si Si O O O O Si Si O O O O Si O O O O O Si O Si Si O Si O O O O Si O O O O O O O O Si O Si Si Si O O Si O O O O O Hf O O O O O O Hf Hf Hf Hf O Hf Hf O O O O O O O Hf O Hf O O O O O O Hf O Hf Hf O O Hf O Hf O O O O O Hf Hf Hf O O Hf O O O Hf O O O Hf Hf O O Hf O O O O Hf Hf O O Ce Ce O O O O Ce Ce O Dy O O O O Dy O O O Dy O Dy O", "tags": "1001110011011110011100101001010001101000000101000011000101100111111101012112212121111221111122222121122112221122212211111111222211122122121122221111111111111111111111", "positions_angstrom": [[7.748, 8.502, 16.061], [4.109, 6.675, 7.278], [1.584, 4.051, 7.801], [8.736, 8.05, 11.67], [3.756, 8.85, 12.351], [2.12, 5.529, 14.163], [2.352, 7.379, 5.525], [8.678, 5.124, 7.418], [2.65, 2.046, 9.602], [8.969, 3.604, 9.568], [1.629, 8.667, 6.246], [8.291, 8.187, 14.547], [7.554, 10.65, 12.183], [1.344, 8.637, 9.419], [7.765, 0.899, 14.751], [1.655, 8.47, 7.872], [7.398, 9.168, 8.334], [0.185, 9.843, 13.185], [8.458, 9.637, 11.313], [0.599, 3.115, 11.158], [3.836, 0.393, 6.103], [2.869, 3.189, 7.333], [1.219, 8.663, 12.905], [0.127, 3.354, 7.637], [2.431, 7.952, 12.125], [7.943, 5.652, 6.054], [7.91, 9.407, 5.234], [10.353, 8.006, 9.704], [6.96, 10.434, 7.414], [2.217, 7.823, 10.527], [5.672, 6.67, 7.698], [6.789, 10.482, 5.793], [5.194, 10.15, 5.553], [1.798, 10.209, 9.468], [4.883, 0.637, 12.879], [5.534, 3.272, 6.46], [9.322, 7.035, 10.523], [0.074, 8.82, 5.758], [6.182, 8.06, 8.394], [6.534, 6.389, 6.367], [7.602, 4.289, 5.182], [2.514, 9.981, 5.851], [3.943, 3.288, 6.104], [4.258, 0.038, 10.287], [9.007, 8.393, 5.96], [3.828, 10.449, 11.874], [3.984, 0.674, 7.709], [2.973, 6.073, 6.272], [8.116, 2.613, 7.085], [3.692, 1.853, 5.349], [2.441, 0.688, 12.103], [1.836, 4.445, 9.365], [9.042, 3.619, 7.933], [3.614, 4.779, 5.45], [7.008, 1.477, 5.149], [3.092, 3.621, 11.681], [8.846, 6.849, 5.407], [10.026, 5.65, 11.042], [6.581, 4.607, 11.207], [8.65, 8.45, 7.558], [5.913, 5.393, 8.666], [3.18, 0.583, 9.189], [9.937, 10.299, 11.751], [9.715, 4.027, 10.967], [2.103, 3.282, 10.458], [6.537, 5.821, 10.134], [4.924, 8.936, 18.06], [3.331, 1.293, 18.218], [7.038, 2.917, 5.919], [7.93, 9.68, 9.776], [1.665, 5.462, 7.023], [4.252, 3.423, 19.969], [0.508, 6.711, 23.664], [7.252, 4.629, 16.232], [6.157, 4.822, 19.684], [8.148, 8.452, 21.655], [5.428, 1.457, 21.85], [2.764, 4.267, 16.987], [8.192, 3.2, 23.61], [8.012, 8.329, 18.589], [0.502, 3.211, 23.669], [6.818, 9.593, 17.586], [9.898, 8.515, 19.21], [3.091, 4.984, 18.848], [1.667, 7.926, 16.771], [0.501, 10.214, 23.67], [6.9, 4.952, 23.237], [3.603, 8.422, 19.423], [6.649, 10.82, 19.327], [0.738, 1.62, 17.801], [8.936, 3.052, 17.832], [6.765, 2.925, 19.638], [8.148, 4.95, 21.652], [8.192, 10.197, 23.616], [5.427, 4.957, 21.847], [1.65, 8.462, 23.241], [0.178, 1.459, 21.853], [3.833, 0.546, 16.417], [2.898, 8.468, 21.654], [5.079, 4.964, 18.03], [8.744, 6.635, 14.673], [8.148, 1.449, 21.657], [5.427, 8.46, 21.849], [9.63, 2.97, 20.144], [7.712, 2.399, 16.242], [0.175, 8.462, 21.854], [4.312, 3.207, 22.136], [6.898, 8.452, 23.24], [1.611, 9.206, 19.034], [1.036, 4.326, 14.202], [1.648, 1.462, 23.244], [8.197, 6.696, 23.61], [9.563, 3.206, 22.139], [5.541, 10.196, 15.79], [5.751, 3.205, 23.664], [2.944, 10.213, 23.615], [10.291, 8.026, 17.322], [2.518, 9.581, 16.213], [9.775, 4.75, 19.252], [6.341, 10.33, 13.925], [8.361, 1.57, 19.285], [2.632, 6.925, 18.204], [9.553, 9.158, 14.15], [5.106, 1.598, 19.268], [2.899, 4.96, 21.651], [2.949, 6.712, 23.605], [2.946, 3.215, 23.613], [9.565, 6.706, 22.138], [9.715, 10.466, 19.902], [9.988, 6.683, 19.985], [4.405, 6.562, 20.023], [9.561, 10.209, 22.142], [6.897, 1.452, 23.242], [7.818, 5.474, 18.916], [5.755, 6.705, 23.661], [4.316, 6.708, 22.133], [5.571, 2.046, 17.252], [0.177, 4.956, 21.853], [10.159, 5.293, 17.292], [4.038, 10.338, 20.096], [1.653, 4.959, 23.239], [4.311, 10.209, 22.14], [5.75, 10.205, 23.668], [2.898, 1.466, 21.658], [4.758, 5.285, 12.3], [1.558, 0.958, 19.495], [6.985, 8.49, 13.653], [5.418, 6.753, 10.871], [8.863, 3.604, 12.267], [8.105, 0.708, 17.392], [0.649, 3.522, 16.619], [4.968, 4.051, 15.895], [1.255, 4.18, 19.053], [2.245, 2.365, 13.415], [9.23, 3.049, 15.05], [3.24, 1.992, 15.276], [1.876, 6.645, 15.291], [6.298, 2.97, 14.668], [8.32, 6.505, 16.989], [7.978, 6.518, 9.789], [2.508, 6.436, 12.766], [5.879, 5.577, 13.967], [9.049, 1.651, 13.22], [0.499, 0.805, 13.837], [7.879, 4.736, 14.026], [3.496, 4.645, 14.219]]}, "notes_on_the_results": {"known_limit": "Where our DFT code holds a lanthanide's 4f shell in the core, it uses pslibrary's PAW files with an added f projector. That projector was set by agreement with VASP, so a repeat in VASP isn't wholly independent. "}, "run_times": ["melt and quench of 2 cells with the learned potential PET-MAD, 64 runs (166 atoms): 2,069 to 6,482 s each on 4 vCPUs (AMD EPYC, Intel Xeon).", "r²SCAN relaxation in our DFT code, 128 runs (166 atoms): 449 to 12,205 s each on 16 vCPUs (AMD EPYC, Intel Xeon).", "HSE06 single point in our DFT code, 3 runs (166 atoms): 586 to 864 s each on 16 vCPUs (AMD EPYC, Intel Xeon)."]}